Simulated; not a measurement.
{"formula": "Cs3MnO3", "space_group": "P-1", "property": "altermagnetism and spin splitting", "method": {"name": "r²SCAN+U (U = 1.7 eV on Mn)", "program": "dft", "known_error": "Its classing of a given order agreed with a second analysis for all 137 antiferromagnets in our tests, so it is as sure as the calculated order and structure."}, "notes": ["The remaining notes are on the crystal's structure and ground state.", "In our tests on oxides, the gap in r²SCAN with a U missed measured ones by 0.5 eV on average, and was about as often too wide as too narrow.", "r²SCAN+U can choose the wrong magnetic order, or give one to a crystal that really has none."], "structure": {"cell": {"a": 6.985, "b": 7.404, "c": 7.367, "alpha": 78.3, "beta": 63.3, "gamma": 89.5}, "sites": [["Cs", "2i", 0.0098, 0.1581, 0.1455], ["Cs", "2i", 0.432, 0.9542, 0.2912], ["Cs", "2i", 0.4607, 0.5345, 0.7484], ["Mn", "2i", 0.006, 0.6476, 0.3392], ["O", "2i", 0.141, 0.5998, 0.5243], ["O", "2i", 0.2219, 0.2292, 0.6764], ["O", "2i", 0.2382, 0.7759, 0.0948]], "relaxed_in": "r²SCAN+U (U = 1.7 eV on Mn)", "starting_structure": "a calculated one from the Open Quantum Materials Database"}, "values": {"is_altermagnet": false, "largest_spin_moment_within_a_sphere_μB": 3.14}, "ground_state": {"method": "r²SCAN+U", "program": "dft", "energy_above_hull_meV_per_atom": 0, "magnetic_order": "antiferromagnetic"}, "notes_on_the_results": {"notes": ["In the calculated order, spins are opposed in all of the Mn–Mn pairs at 2.85 Å. The real crystal's pattern can be another.", "It isn't an altermagnet, since an inversion takes one spin's atoms to the other's, which makes the two spins' bands the same at every k-point. None of the orders that were searched is one."]}}